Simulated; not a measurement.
{"formula": "SnGe4O9", "space_group": "C2", "property": "Seebeck coefficient against doping and temperature", "of": {"carriers": "holes"}, "method": {"name": "Boltzmann equation at a constant relaxation time, on r²SCAN's bands with spin–orbit coupling", "program": "The DFT code and BoltzTraP2 26.3.1", "known_error": "In our only tests with gaps over 1 eV in r²SCAN, on three oxides and TiCoSb, whose gaps reach 2.2 eV, it fell short of all 14 measured coefficients, typically by a third."}, "notes": ["BoltzTraP2 interpolated the bands from 334 k-points that symmetry leaves distinct, and misses further points near the edges by about 1 meV.", "Each mass is that of one parabolic band with as many holes and the same conductivity or Seebeck coefficient.", "The values without an axis are for grains of all orientations side by side. In so low a symmetry the axes are the conductivity's principal ones, which are found anew at each doping and temperature.", "While one sign of carrier conducts, the coefficient depends on how the relaxation time changes with energy, and not on its length. The second set of values has scattering in proportion to the density of states, which in doped crystals missed measurements by more, nearly always falling short, and sometimes had the wrong sign.", "Doping only moves the Fermi level in the static crystal's bands, which is crude at 10²¹ per cm³. Phonon drag and polarons are left out, and whether the crystal can be so doped or so heated isn't calculated.", "The remaining notes are on the crystal's structure and ground state.", "The gap in r²SCAN is typically 20 to 30% too narrow, by our tests."], "caution": "Some of these results are doubtful; see the notes after them.", "values": {"net_doping_per_cm3": [1e+18, 1e+19, 1e+20, 1e+21], "seebeck_coefficient_microvolt_per_K": {"300 K": [738, 540, 343, 154], "600 K": [795, 597, 398, 199], "900 K": [815, 617, 418, 217]}, "seebeck_coefficient_with_scattering_by_density_of_states_microvolt_per_K": {"300 K": [681, 483, 290, 126], "600 K": [802, 604, 407, 225], "900 K": [870, 671, 474, 283]}, "seebeck_coefficient_by_axis_microvolt_per_K": {"best conducting": {"300 K": [745, 546, 349, 156], "600 K": [794, 595, 397, 196], "900 K": [811, 612, 414, 212]}, "second": {"300 K": [726, 528, 332, 149], "600 K": [800, 601, 403, 208], "900 K": [825, 627, 428, 229]}, "third": {"300 K": [727, 529, 332, 147], "600 K": [794, 595, 397, 201], "900 K": [820, 621, 423, 223]}}, "conductivity_over_relaxation_time_1e18_per_ohm_m_s": {"300 K": [0.0074, 0.074, 0.73, 6.8], "600 K": [0.0059, 0.059, 0.59, 5.6], "900 K": [0.005, 0.05, 0.5, 4.8]}, "conductivity_over_relaxation_time_by_axis_1e18_per_ohm_m_s": {"best conducting": {"300 K": [0.014, 0.14, 1.4, 14], "600 K": [0.012, 0.12, 1.2, 11], "900 K": [0.0099, 0.099, 0.98, 9.3]}, "second": {"300 K": [0.0051, 0.051, 0.5, 4.4], "600 K": [0.004, 0.04, 0.4, 3.8], "900 K": [0.0035, 0.035, 0.35, 3.4]}, "third": {"300 K": [0.0026, 0.026, 0.26, 2.3], "600 K": [0.002, 0.02, 0.2, 1.8], "900 K": [0.0017, 0.017, 0.17, 1.6]}}, "fermi_level_below_the_valence_band_top_eV": {"300 K": [-0.16, -0.1, -0.04, 0.04], "600 K": [-0.37, -0.25, -0.13, 0.0], "900 K": [-0.6, -0.42, -0.24, -0.05]}, "conductivity_mass_in_electron_masses": {"300 K": [3.8, 3.8, 3.9, 4.1], "600 K": [4.7, 4.7, 4.8, 5.0], "900 K": [5.6, 5.6, 5.6, 5.9]}, "seebeck_mass_in_electron_masses": {"300 K": [6.7, 6.7, 6.7, 6.3], "600 K": [5.2, 5.2, 5.1, 4.8], "900 K": [4.0, 4.0, 4.0, 3.7]}, "highest_power_factor_over_relaxation_time_1e10_W_per_m_K2_s": {"300 K": 16, "600 K": 22, "900 K": 22}, "doping_at_that_power_factor_per_cm3": {"300 K": 8e+20, "600 K": 1e+21, "900 K": 1e+21}, "seebeck_coefficient_at_that_power_factor_microvolt_per_K": {"300 K": 169, "600 K": 199, "900 K": 217}, "gap_of_these_bands_eV": 3.8}, "structure": {"cell": {"a": 7.385, "b": 11.504, "c": 4.645, "beta": 114.76}, "sites": [["Sn", "2a", 0, 0, 0], ["Ge", "2a", 0, 0.708, 0], ["Ge", "2b", 0, 0.5318, 0.5], ["Ge", "4c", 0.2198, 0.3108, 0.3185], ["O", "2a", 0, 0.2709, 0], ["O", "4c", 0.1059, 0.8385, 0.8445], ["O", "4c", 0.1307, 0.5981, 0.8642], ["O", "4c", 0.1983, 0.4434, 0.4966], ["O", "4c", 0.22, 0.7045, 0.3933]], "relaxed_in": "r²SCAN", "starting_structure": "a calculated one from the Open Quantum Materials Database"}, "ground_state": {"method": "r²SCAN", "program": "dft", "energy_above_hull_meV_per_atom": 73, "magnetic_order": "none"}, "notes_on_the_results": {"notes": ["The bands have a gap of 3.80 eV, against a gap of 3.84 eV without spin–orbit coupling.", "Within 0.3 eV of their top, the valence bands have maxima at a point near k = (0.44, 0, 0.23) (2 valleys). Here k is in the reciprocal axes of the conventional cell. Valleys with a barrier of under 15 meV between them count as one.", "The highest power factor is sought among the dopings of 10¹⁷ to 10²¹ per cm³ that give the coefficient the carriers' own sign, and leave the Fermi level within 0.5 eV of the gap. At 600 and 900 K it is still rising at one of those limits."]}, "run_times": {"this_property": ["r²SCAN+SOC single point with band energies, 2 runs (14 atoms, 54 k-points): 27 s (bands at 73 k-points) and 91 s (bands at 301 k-points) on 16 vCPUs (AMD EPYC).", "BoltzTraP2, band interpolation and Boltzmann transport (14 atoms, 10 bands, 334 irreducible k-points): 6 s on 4 vCPUs (AMD EPYC).", "BoltzTraP2, band interpolation and search for valleys (14 atoms, 10 bands, 334 irreducible k-points): 2 s on 4 vCPUs (AMD EPYC).", "Together these used 32 vCPU-minutes."]}}